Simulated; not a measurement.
{"formula": "DyNpPo4", "space_group": "Imm2", "property": "electric field gradients and quadrupole couplings", "method": {"name": "r²SCAN+rVV10", "program": "our DFT code", "known_error": "In our tests on 74 crystals, none a known magnet or with a U, 83 quadrupole couplings lay typically 10% from the measured ones, but small ones can be far off, and in four salts with nearly degenerate d orbitals Fe's Mössbauer splittings were mostly 1.6 to 3 times too large."}, "notes": ["The gradients are for atoms at rest. Vzz is the tensor's principal value of largest size. A site's number counts its element's sites in the structure's order.", "Spin–orbit coupling is left out, which can move the gradients at and beside Np and Po. In our tests it moved some heavy elements' by next to nothing, and Bi's in Bi₂Se₃ by over half.", "We haven't compared a gradient at Po1, Po2 and Po3 with measurement, so the known error doesn't cover it.", "The gradients are those of the magnetic state, whose order, uneven filling of the orbitals or slight distortion can give a site a gradient or an asymmetry that the structure's symmetry forbids. Where it makes a site's atoms differ, the largest is given.", "In our tests on five metals of lanthanides with 4f in the core, each relaxed in both codes, our DFT code's and VASP's gradients at atoms other than the lanthanide and Pt differed by up to a quarter, and small ones and their asymmetries by more.", "The remaining notes are on the crystal's structure and ground state.", "Nearly all the compounds of Po from which the hull is built are copies of like elements' compounds, so a missing competing phase is likelier than usual.", "Dy is calculated as trivalent, with its 4f electrons held in the core, so their moment and levels are left out. Its PAW file is pslibrary's, regenerated with an added f projector that was set by agreement with VASP.", "A partly filled 5f shell has several states in r²SCAN, and a calculation can end in one that is up to 0.1 eV per atom above the lowest, with another gap and another ranking of the magnetic orders. In our tests, r²SCAN's volumes for metals with moments on uranium, plutonium or americium ran from 6% too small to 15% too large.", "The ground state's moments on neptunium are the spins alone, without the orbital moments that spin–orbit coupling brings. The real moments on neptunium, and their order, may be quite different, and in many such metals they vanish.", "DFT can miss strong correlation in the 5f bands of neptunium, so the real states at the Fermi level may be quite different.", "The ground state's values with spin–orbit coupling are our DFT code's without it, plus the changes that VASP finds in r²SCAN, since our DFT code can't add it with our PAW files that hold 4f electrons in the core.", "r²SCAN+rVV10 can give a metal moments that are too large, or that the real one lacks, and can choose the wrong order."], "caution": "The crystal's structure or ground state is in some doubt; see the notes after the results.", "structure": {"cell": {"a": 4.317, "b": 6.332, "c": 14.655}, "sites": [["Dy", "2a", 0, 0, 0], ["Np", "2a", 0, 0, 0.2775], ["Po", "2b", 0, 0.5, 0.3456], ["Po", "2b", 0, 0.5, 0.9373], ["Po", "4d", 0, 0.2521, 0.6384]], "relaxed_in": "r²SCAN+rVV10", "starting_structure": "a guess, made by putting other elements into another crystal's structure, with its cell estimated from like compounds, by learned potentials and a fit to DFT's volumes"}, "values": {"sites": {"Dy": {"Vzz_1e21_V_per_m2": null}, "Np": {"Vzz_1e21_V_per_m2": null}, "Po1": {"Vzz_1e21_V_per_m2": -2.1, "asymmetry": 0.78, "Vzz_axis": "at 49° to its shortest bond (to Dy)"}, "Po2": {"Vzz_1e21_V_per_m2": 9.75, "asymmetry": 0.48, "Vzz_axis": "at 87° to its shortest bond (to Np)"}, "Po3": {"Vzz_1e21_V_per_m2": 113, "asymmetry": 0.13, "Vzz_axis": "along b (towards a neighbouring Po)"}}}, "ground_state": {"method": "r²SCAN+rVV10", "program": "our DFT code", "energy_above_hull_meV_per_atom": 31, "magnetic_order_without_4f_moments": "ferromagnetic", "kind_of_order_is_decided_in_this_method": false}, "notes_on_the_results": {"notes": ["In 10²¹ V/m², Vzz comes out as +4.45 (asymmetry 0.53) at Dy. That isn't given as a value, since the 4f electrons are frozen as a round shell, which leaves out their own gradient.", "In 10²¹ V/m², Vzz comes out as +5.9 (asymmetry 0.06) at Np. That isn't given as a value, since the f shell may be partly filled, and this calculation can't be relied on for which of its orbitals are filled.", "At Po1, a coarser mesh of k-points changes the gradient by 21%.", "By Löwdin's projections, Po1's p orbital along the axis of Vzz holds 1.49 electrons, and the two across it 1.47 each on average; Po2's p orbital along the axis of Vzz holds 1.47 electrons, and the two across it 1.47 each on average; Po3's p orbital along the axis of Vzz holds 1.15 electrons, and the two across it 1.53 each on average. These counts move charge from anions to cations, so they compare only between sites with like neighbours, and to about 0.03 electron. In our tests such counts followed large changes of a gradient, but not always those of about 10%.", "The remaining notes are on the crystal's structure and ground state.", "One compound that might be among its lowest competing phases, Np₂Po₃ (structure by analogy, space group I-42d, with 40 atoms in its primitive cell), went uncalculated, so the energy above the hull may be too low.", "The magnetic order is undecided, since an order that lay near or below parallel spins in rougher runs has no final run on this structure.", "A distortion to a lower symmetry shifts atoms by up to 0.02 Å, which is averaged out in the structure that is given.", "Spin–orbit coupling takes the ground state's density of states at the Fermi level from 0.40 to 0.56 per eV per atom. So large a change may come from a sharp peak, and is then unreliable."]}, "run_times": {"this_property": ["Our DFT code, r²SCAN+rVV10 single point with electric field gradients, 2 runs (12 atoms, spin-polarised): 10 min (240 k-points) and 12 min (525 k-points) on 16 vCPUs.", "Our DFT code, r²SCAN+rVV10 single point (12 atoms, 240 k-points, spin-polarised): 10 min on 16 vCPUs (Intel Xeon).", "Together these used 8.5 vCPU-hours."]}}